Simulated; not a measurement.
{"material": "amorphous Sc₀.₆Hf₀.₄O₁.₇ on GaN", "family": "amorphous insulators on GaN and silicon carbide", "design": {"channel": "GaN", "host": "Sc", "guest": "Hf", "share": 0.4, "nitrogen": 0}, "what": "one cell of amorphous Sc₀.₆Hf₀.₄O₁.₇", "formula": "Hf16Sc24O68", "method": "Quenched from the melt with the learned potential PET-MAD, which also gave the vibrations, and relaxed with its cell in r²SCAN (our DFT code). The gap with vibrations is from one snapshot, so its difference from the gap at rest is noisy. A gap is at Γ. It passes over one filled level for every 20 anions, and up to as many empty ones that are spread over fewer than ten atoms. The optical permittivity is from r²SCAN in VASP.", "check_against_measurements": {"summary": "Barriers for holes were compared with 18 photoemission values from three groups, mostly of simple oxides on GaN. A change of insulator within one group's values was 0.63 eV off, against 1.03 eV for predicting no change, but among the metal oxides alone it was hardly better than predicting no change. Barriers for electrons failed the same check (1.6 eV off, no better than no change), and oxynitrides, the interface's own dipole and the other properties are unchecked.", "properties": {"barrier for holes": {"bar": "missed, with an error in a change of 0.63 eV, where 0.5 was allowed and predicting no change gives 1.03", "least_change_taken_as_resolved": "0.65 eV"}}, "failed": {"barrier for electrons": "an error in a change of 1.63 eV, against a bar of 0.50 and 1.60 for predicting no change"}}, "caveats": ["The hybrid's gaps of these glasses can miss those of real films by about 2 eV either way. Silica's is 9.9 eV against a measured 8.9 (Afanas'ev and Stesmans, 2000), and MgO's barriers on GaN are 2.3 eV for holes and 0.1 for electrons, against a measured 1.2 and 2.8 (Supardan and colleagues, 2019)."], "caution": "Some of these results are doubtful; see the notes after them.", "quench_ps": 13.8, "partly_crystallised": false, "density_g_cm3": 6.001, "optical_permittivity_zz": 4.212, "gap_ev": {"r2scan": 4.319, "hse06": 5.482, "dielectric_dependent_pbe0": 6.12, "dielectric_dependent_pbe0_with_vibrations": 5.959}, "cations": {"Hf": {"anions_around": 6.438, "median_bond_angstrom": 2.109}, "Sc": {"anions_around": 5.917, "median_bond_angstrom": 2.116}}, "largest_force_left_ev_angstrom": 0.042, "structure_from_learned_potential": {"lattice_angstrom": [[11.178, 0.0, 0.0], [0.0, 11.178, 0.0], [0.0, 0.0, 11.178]], "sites_fractional": [["O", 0.1014, 0.9682, 0.3084], ["Hf", 0.1216, 0.157, 0.3143], ["O", 0.2174, 0.6539, 0.8195], ["O", 0.3612, 0.166, 0.6321], ["Sc", 0.63, 0.0418, 0.0503], ["Hf", 0.6706, 0.4572, 0.7748], ["O", 0.9777, 0.8069, 0.7721], ["O", 0.5993, 0.0934, 0.6624], ["Hf", 0.4465, 0.5113, 0.5099], ["O", 0.5958, 0.8363, 0.3933], ["O", 0.8677, 0.3786, 0.1156], ["Sc", 0.3647, 0.0586, 0.1478], ["Sc", 0.1315, 0.13, 0.9381], ["O", 0.1284, 0.7493, 0.0097], ["O", 0.7953, 0.4401, 0.6412], ["O", 0.1669, 0.3357, 0.2579], ["Sc", 0.7246, 0.7165, 0.4347], ["Sc", 0.8918, 0.972, 0.3536], ["O", 0.7975, 0.8084, 0.2906], ["O", 0.2988, 0.8959, 0.0817], ["O", 0.9812, 0.0145, 0.6439], ["O", 0.4803, 0.4314, 0.1506], ["O", 0.6563, 0.2194, 0.1196], ["O", 0.4932, 0.8896, 0.6452], ["O", 0.0205, 0.5354, 0.1941], ["Hf", 0.1147, 0.9134, 0.1256], ["Sc", 0.9533, 0.4992, 0.5667], ["O", 0.7887, 0.0795, 0.2502], ["O", 0.9857, 0.1213, 0.425], ["O", 0.7913, 0.5887, 0.1977], ["O", 0.937, 0.9023, 0.1265], ["O", 0.272, 0.451, 0.5758], ["O", 0.8284, 0.4445, 0.8619], ["Sc", 0.693, 0.4189, 0.4953], ["Sc", 0.681, 0.195, 0.3255], ["Sc", 0.622, 0.8357, 0.2116], ["O", 0.71, 0.7731, 0.6045], ["O", 0.401, 0.2188, 0.0674], ["O", 0.004, 0.4039, 0.4162], ["O", 0.2885, 0.9298, 0.8136], ["Sc", 0.8474, 0.1937, 0.1033], ["O", 0.2332, 0.4266, 0.0682], ["Hf", 0.8319, 0.5248, 0.0184], ["Sc", 0.0598, 0.3674, 0.1013], ["O", 0.5276, 0.342, 0.5253], ["O", 0.3382, 0.6333, 0.0268], ["O", 0.7111, 0.3819, 0.3061], ["O", 0.7053, 0.8793, 0.0521], ["Sc", 0.9165, 0.7304, 0.1804], ["Hf", 0.8592, 0.8792, 0.6439], ["O", 0.9902, 0.2203, 0.2076], ["Sc", 0.8545, 0.9077, 0.9541], ["Sc", 0.0983, 0.7883, 0.4319], ["Hf", 0.8835, 0.4528, 0.292], ["O", 0.7876, 0.0034, 0.5141], ["O", 0.5597, 0.6809, 0.1447], ["Sc", 0.6032, 0.967, 0.5211], ["Sc", 0.6126, 0.5241, 0.2238], ["O", 0.4645, 0.7542, 0.8686], ["Hf", 0.5215, 0.6178, 0.9778], ["O", 0.7717, 0.2509, 0.4786], ["O", 0.0259, 0.499, 0.9561], ["Sc", 0.1914, 0.6165, 0.1559], ["Sc", 0.1188, 0.9405, 0.7339], ["O", 0.8276, 0.5553, 0.4377], ["O", 0.3747, 0.3803, 0.3734], ["O", 0.0242, 0.3123, 0.6331], ["Sc", 0.2801, 0.4871, 0.9053], ["Hf", 0.9024, 0.1733, 0.5762], ["O", 0.5803, 0.5323, 0.6316], ["O", 0.6289, 0.2946, 0.8463], ["Hf", 0.4078, 0.2181, 0.464], ["O", 0.5437, 0.1125, 0.4131], ["O", 0.5447, 0.0619, 0.8953], ["O", 0.8887, 0.6981, 0.9895], ["Sc", 0.2143, 0.6439, 0.6341], ["Hf", 0.7023, 0.1248, 0.8008], ["Sc", 0.5446, 0.7227, 0.6968], ["Hf", 0.0336, 0.6619, 0.8691], ["Hf", 0.3384, 0.3364, 0.1937], ["Hf", 0.1843, 0.4442, 0.4098], ["O", 0.7738, 0.9476, 0.7872], ["O", 0.0953, 0.7549, 0.2406], ["O", 0.0573, 0.9742, 0.9376], ["O", 0.9333, 0.816, 0.4772], ["Hf", 0.2999, 0.7943, 0.9318], ["O", 0.4558, 0.4644, 0.8942], ["O", 0.7945, 0.0854, 0.9706], ["Sc", 0.4434, 0.0266, 0.7429], ["O", 0.6463, 0.6251, 0.8372], ["O", 0.204, 0.2435, 0.472], ["O", 0.1568, 0.1245, 0.7594], ["O", 0.0086, 0.2526, 0.9628], ["Hf", 0.2037, 0.2641, 0.6605], ["O", 0.1918, 0.362, 0.8108], ["O", 0.6557, 0.4862, 0.0257], ["O", 0.5204, 0.982, 0.1767], ["O", 0.3911, 0.658, 0.6008], ["Sc", 0.5506, 0.3235, 0.0106], ["O", 0.1062, 0.6055, 0.4876], ["O", 0.1766, 0.0937, 0.119], ["Sc", 0.9828, 0.3636, 0.8132], ["O", 0.5815, 0.5693, 0.399], ["O", 0.1695, 0.8176, 0.5953], ["O", 0.0251, 0.5547, 0.7205], ["O", 0.265, 0.5635, 0.3029], ["O", 0.328, 0.161, 0.2939], ["O", 0.8489, 0.2102, 0.746]]}, "structure_after_r2scan": {"lattice_angstrom": [[11.351, -0.117, -0.0], [-0.117, 10.938, 0.077], [-0.0, 0.077, 11.196]], "sites_fractional": [["O", 0.1249, 0.9638, 0.3096], ["Hf", 0.1244, 0.1532, 0.3162], ["O", 0.2169, 0.6546, 0.8193], ["O", 0.3598, 0.1686, 0.6333], ["Sc", 0.6276, 0.0389, 0.0464], ["Hf", 0.6749, 0.4617, 0.7746], ["O", 0.978, 0.8044, 0.7693], ["O", 0.6004, 0.098, 0.6618], ["Hf", 0.4488, 0.512, 0.5097], ["O", 0.5968, 0.8368, 0.3968], ["O", 0.8659, 0.3711, 0.1178], ["Sc", 0.3638, 0.057, 0.1506], ["Sc", 0.1334, 0.1345, 0.9358], ["O", 0.1306, 0.7482, 0.0083], ["O", 0.7952, 0.4444, 0.6388], ["O", 0.1679, 0.3347, 0.2587], ["Sc", 0.7202, 0.713, 0.4388], ["Sc", 0.8816, 0.9711, 0.3601], ["O", 0.7942, 0.8067, 0.2944], ["O", 0.2968, 0.896, 0.081], ["O", 0.9794, 0.0184, 0.6472], ["O", 0.4799, 0.4345, 0.1472], ["O", 0.6547, 0.2164, 0.1194], ["O", 0.493, 0.8906, 0.6455], ["O", 0.0183, 0.529, 0.1942], ["Hf", 0.1152, 0.9138, 0.1223], ["Sc", 0.9556, 0.5013, 0.564], ["O", 0.7816, 0.0762, 0.2533], ["O", 0.9881, 0.1126, 0.4248], ["O", 0.793, 0.5854, 0.1965], ["O", 0.9382, 0.9117, 0.1303], ["O", 0.2725, 0.4502, 0.5754], ["O", 0.8308, 0.4523, 0.8597], ["Sc", 0.6927, 0.416, 0.4955], ["Sc", 0.673, 0.1939, 0.3194], ["Sc", 0.6221, 0.8375, 0.2165], ["O", 0.7093, 0.7719, 0.6068], ["O", 0.4001, 0.2197, 0.0677], ["O", 0.0047, 0.4018, 0.4158], ["O", 0.2883, 0.9329, 0.812], ["Sc", 0.8476, 0.1849, 0.1073], ["O", 0.2297, 0.424, 0.0671], ["Hf", 0.8336, 0.5222, 0.021], ["Sc", 0.058, 0.3621, 0.1035], ["O", 0.5273, 0.3402, 0.5221], ["O", 0.3385, 0.6322, 0.0268], ["O", 0.7059, 0.3809, 0.3045], ["O", 0.7077, 0.8767, 0.0556], ["Sc", 0.9117, 0.7339, 0.1829], ["Hf", 0.8598, 0.8776, 0.6465], ["O", 0.9915, 0.2118, 0.2087], ["Sc", 0.8536, 0.9075, 0.9562], ["Sc", 0.1003, 0.796, 0.4301], ["Hf", 0.8816, 0.4468, 0.2939], ["O", 0.7876, 0.0046, 0.5169], ["O", 0.5614, 0.6819, 0.1459], ["Sc", 0.6037, 0.9687, 0.524], ["Sc", 0.6146, 0.5227, 0.2227], ["O", 0.464, 0.7564, 0.8696], ["Hf", 0.5209, 0.6179, 0.9802], ["O", 0.777, 0.2524, 0.4713], ["O", 0.0233, 0.4969, 0.9592], ["Sc", 0.1848, 0.6167, 0.1534], ["Sc", 0.1183, 0.942, 0.7327], ["O", 0.8302, 0.5542, 0.4342], ["O", 0.3738, 0.3842, 0.3734], ["O", 0.0269, 0.3151, 0.6319], ["Sc", 0.2825, 0.4865, 0.9064], ["Hf", 0.9055, 0.1763, 0.5723], ["O", 0.5788, 0.5312, 0.6328], ["O", 0.6327, 0.2964, 0.8469], ["Hf", 0.4053, 0.2169, 0.4635], ["O", 0.5392, 0.1111, 0.4136], ["O", 0.5444, 0.0624, 0.8932], ["O", 0.8926, 0.7008, 0.9915], ["Sc", 0.217, 0.6459, 0.6333], ["Hf", 0.7039, 0.1253, 0.7988], ["Sc", 0.5439, 0.7226, 0.6997], ["Hf", 0.0353, 0.6603, 0.8696], ["Hf", 0.3372, 0.3389, 0.1926], ["Hf", 0.1838, 0.4449, 0.4088], ["O", 0.775, 0.9467, 0.7878], ["O", 0.0868, 0.7533, 0.2377], ["O", 0.0593, 0.9731, 0.9367], ["O", 0.9367, 0.8203, 0.479], ["Hf", 0.3017, 0.7949, 0.9311], ["O", 0.455, 0.4625, 0.8968], ["O", 0.7915, 0.0862, 0.9692], ["Sc", 0.4435, 0.0297, 0.742], ["O", 0.6435, 0.6292, 0.8378], ["O", 0.2034, 0.2407, 0.472], ["O", 0.156, 0.1252, 0.7578], ["O", 0.0061, 0.2495, 0.9619], ["Hf", 0.2047, 0.2685, 0.6593], ["O", 0.1914, 0.3609, 0.8131], ["O", 0.6575, 0.4863, 0.0254], ["O", 0.5192, 0.9812, 0.1752], ["O", 0.3927, 0.6577, 0.6016], ["Sc", 0.5498, 0.3216, 0.0091], ["O", 0.1094, 0.607, 0.487], ["O", 0.1782, 0.0984, 0.1157], ["Sc", 0.9803, 0.3636, 0.8119], ["O", 0.5857, 0.5701, 0.3993], ["O", 0.171, 0.8214, 0.5943], ["O", 0.0265, 0.5521, 0.7208], ["O", 0.2617, 0.5671, 0.2991], ["O", 0.3288, 0.1621, 0.294], ["O", 0.8481, 0.214, 0.7407]]}, "notes_on_the_results": {"known_limit": "Against 12 measured cases on GaN and SiC, ten of this method's conduction edges were within about 0.8 eV, as often high as low. MgO's was about 3 eV too low, and that of an oxide of Al and Ti 1.5 eV too high. So a change in the barrier for electrons between insulators was no better than predicting none. "}, "run_times": ["r²SCAN and HSE06 on the channel's crystal in our DFT code (4 atoms): 11 s on 16 vCPUs (Intel Xeon).", "melt, quench and vibrations of the glass with PET-MAD, 6 runs (108 atoms): 1,511 to 1,806 s each on 4 vCPUs (AMD EPYC).", "r²SCAN relaxation of the glass in our DFT code, 6 runs (108 atoms): 99 to 429 s each on 16 vCPUs (AMD EPYC).", "levels of the glass in our DFT code, once with HSE06 and twice with dielectric-dependent PBE0, 6 runs (108 atoms): 391 to 631 s each on 16 vCPUs (AMD EPYC).", "melt and quench of the insulator on the channel with PET-MAD, 10 runs (285 atoms): 765 to 2,555 s each on 16 vCPUs (AMD EPYC, Intel Xeon).", "r²SCAN relaxation of the stack in our DFT code, 10 runs (375 atoms): 381 to 980 s each on 16 vCPUs (AMD EPYC, Intel Xeon)."]}